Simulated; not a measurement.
{"formula": "CsBiUO6", "space_group": "Imma", "property": "orbital make-up of the electronic states", "method": {"name": "r²SCAN, with Löwdin's projections of the states", "program": "our DFT code", "known_error": "In our tests on 61 crystals, our DFT code and VASP agreed within 0.05 eV on a centre and 1 point on a share nine times in ten, but another choice of orbitals often changes a share by 10 to 60% of itself, and typically moves a centre by 0.1 eV, or by 0.3 for an early metal's d and 0.7 for a metal's p."}, "notes": ["Our DFT code projects the states on free atoms' orbitals, made orthogonal by Löwdin's method, and our own script averages over energy, so counts and shares are approximate.", "A shell's centre is the mean energy of the middle 80% of its filled states, over all its element's atoms, and its marks are the means around their 10% and 90% points. Its count includes its share of the bonds, so a formally empty shell has one too.", "What a shell has below the lowest energy that is counted, as in the 2s bands of N, O and F, is left out, so its count can be short.", "Energies are from the valence-band top, and states are counted down to −12 eV, or −17 for Cs 5p and Bi 6s. A shell may have gaps between its marks, so its centre is a mean and needn't be a level. Weight in a distant band can pull a mark far out, and the centre too.", "In reality the 5f states of U are much changed by spin–orbit coupling and by correlation, which are left out, so their figures are only a rough guide.", "The shares of the highest filled and the lowest empty state are means over any states that are degenerate with them. Those within 0.3 eV can differ, since a flatter band nearby can outweigh that state.", "The rest of the states lies in shells that aren't named, such as most elements' outer s, or in no orbital, as between the atoms. Most metals' empty p shells aren't projected on, so their neighbours' counts and shares take in part of that weight.", "The empty d shell of Cs isn't projected on, so the other atoms' shares take in part of that weight.", "The d shell of U is wide enough to take in part of the neighbours' states, so its weight in the filled states can be too high.", "These states are calculated without spin–orbit coupling, which would split Bi 6p and Cs 5p.", "The remaining notes are on the crystal's structure and ground state.", "Where empty 5f levels set the gap, that in r²SCAN can be far narrower than a hybrid functional's, and we haven't tested it against measurement.", "With spin–orbit coupling a gap in r²SCAN is usually too narrow, so it needn't be nearer the real one than the gap without."], "structure": {"cell": {"a": 7.607, "b": 7.987, "c": 11.097}, "sites": [["Cs", "4e", 0, 0.25, 0.615], ["Bi", "4c", 0.25, 0.25, 0.25], ["U", "4a", 0, 0, 0], ["O", "4e", 0, 0.25, 0.3267], ["O", "4e", 0, 0.25, 0.9398], ["O", "16j", 0.1894, 0.0612, 0.1235]], "relaxed_in": "r²SCAN", "starting_structure": "a calculated one from the Alexandria database"}, "values": {"filled_shells": {"Cs 5p": {"electrons_per_atom": 6.0, "centre_eV": -6.56, "lower_mark_eV": -6.7, "upper_mark_eV": -6.4}, "Bi 6s": {"electrons_per_atom": 1.0, "centre_eV": -8.61, "lower_mark_eV": -12.2, "upper_mark_eV": -6.2}, "Bi 6p": {"electrons_per_atom": 1.0, "centre_eV": -3.99, "lower_mark_eV": -5.0, "upper_mark_eV": -1.9}, "U 6d": {"electrons_per_atom": 1.7, "centre_eV": -3.13, "lower_mark_eV": -4.9, "upper_mark_eV": -1.7}, "U 5f": {"electrons_per_atom": 2.4, "centre_eV": -1.91, "lower_mark_eV": -3.3, "upper_mark_eV": -0.7}, "O 2p": {"electrons_per_atom": 4.7, "centre_eV": -1.97, "lower_mark_eV": -4.2, "upper_mark_eV": -0.6}}, "shares_within_0.3_eV_of_the_valence_band_top_percent": {"O 2p": 86, "U 5f": 6, "the rest": 7}, "shares_within_0.3_eV_of_the_conduction_band_bottom_percent": {"O 2p": 37, "U 5f": 32, "Bi 6s": 22, "U 6d": 1, "the rest": 8}, "shares_of_the_highest_filled_state_percent": {"O 2p": 86, "U 5f": 8, "the rest": 7}, "shares_of_the_lowest_empty_state_percent": {"U 5f": 42, "O 2p": 33, "Bi 6s": 18, "the rest": 7}}, "ground_state": {"method": "r²SCAN", "program": "our DFT code", "energy_above_hull_meV_per_atom": 18, "magnetic_order": "none"}, "notes_on_the_results": {"notes": ["The highest energy at which Cs 5p holds most of the states is −6.42 eV, and the next band begins 1.20 eV above that."]}, "run_times": {"this_property": ["Our DFT code, r²SCAN single point with density of states (18 atoms, 5×5×5 k-mesh, 10×10×10 k-mesh for the density of states): 58 s on 16 vCPUs (Intel Xeon)."]}}